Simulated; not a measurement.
{"formula": "CaCrCoP2", "space_group": "I-4m2", "property": "relaxed structure and formation energy", "method": {"name": "r²SCAN", "program": "dft", "known_error": "On magnetic metals in our tests, it missed measured formation enthalpies by 0.08 eV per atom and volumes by 2% on average. Its competing phases and elements may have used any of our builds. Put on one zero, their energies agreed within 0.13 meV per atom in nine of ten, but about one magnetic run in fifty ended in another state."}, "notes": ["A learned potential took the relaxation's first steps, and DFT finished it. No distortion of lower symmetry was looked for, except any that an order of spins or orbitals brings, so the crystal may be unstable against one.", "The hull is built from a list of measured and predicted phases of these elements, in the same method. Most of those were relaxed by a learned potential and then loosely by DFT, which in a few left the potential's cell as it was.", "In our tests the cohesive energies of 22 transition metals missed by 0.4 eV per atom on average, and a compound carries its elements' errors in proportion.", "The states at the Fermi level are averaged over about 0.1 eV.", "Our list of phases has no other structure of this formula, so none was compared.", "r²SCAN puts the magnetic metals Cr, Fe and Co too low in energy beside many of their compounds, so one that has been made can seem unstable, most of all where that element is among its competing phases. In our tests, the formation energies of CoSb, Co₂P, Zr₂Co, HfCo₂, FeGe, FeSi and Cr₃Si lay about 0.1 to 0.2 eV per atom above measured ones, but those of Pt's alloys with Cr or Fe (CrPt₃, FePt, FePt₃ and Fe₃Pt) lay about as far below.", "r²SCAN can give a metal moments that are too large, or that the real one lacks, and can choose the wrong order."], "structure": {"cell": {"a": 3.849, "c": 10.734}, "sites": [["Ca", "2a", 0, 0, 0], ["Cr", "2c", 0, 0.5, 0.25], ["Co", "2d", 0, 0.5, 0.75], ["P", "4e", 0, 0, 0.3614]], "relaxed_in": "r²SCAN", "before_relaxation": {"source": "a calculated one from the Alexandria database", "space_group": "I-4m2", "cell": {"a": 3.884, "c": 10.136}, "sites": [["Ca", "2a", 0, 0, 0], ["Cr", "2c", 0, 0.5, 0.25], ["Co", "2d", 0, 0.5, 0.75], ["P", "4e", 0, 0, 0.363]]}}, "values": {"formation_energy_eV_per_atom": -0.807, "energy_above_hull_meV_per_atom": 39, "cohesive_energy_eV_per_atom": 4.22, "band_gap_eV": 0.0, "states_at_fermi_level_per_eV_per_atom": 0.43, "unenhanced_sommerfeld_coefficient_mJ_per_K2_per_mol_of_atoms": 1.01, "density_g_per_cm3": 4.45, "volume_Å3_per_atom": 15.9, "magnetic_order": "antiferromagnetic", "kind_of_order_is_decided_in_this_method": true, "net_moment_μB_per_formula_unit": 0.0, "dimensions_of_bonding": 3, "is_polar": false, "nearest_neighbours_Å": {"Co–P": 2.27, "Cr–P": 2.27, "Ca–P": 3.1}, "neighbours": {"Ca": "8 P at 3.10 Å [distorted CaP₈ cube]", "Cr": "4 P at 2.27 Å and 4 Co at 2.72 Å [CrP₄ tetrahedron, angles 106 to 116°]", "Co": "4 P at 2.27 Å and 4 Cr at 2.72 Å [CoP₄ tetrahedron, angles 106 to 116°]", "P": "2 Cr at 2.27 Å, 2 Co at 2.27 Å and 4 Ca at 3.10 Å"}, "shortest_distances_of_other_pairs_Å": {"Ca–Cr": 3.3, "Ca–Co": 3.3, "Ca–Ca": 3.85, "Cr–Cr": 3.85, "Co–Co": 3.85}, "lowest_mixture_of_other_formulas": [{"formula": "CrCoP", "space_group": "Pnma", "share_of_atoms": 0.6, "formation_energy_eV_per_atom": -0.555, "structure_is_from": "the Materials Project"}, {"formula": "CaP", "space_group": "P-62m", "share_of_atoms": 0.4, "formation_energy_eV_per_atom": -1.283, "structure_is_from": "the Materials Project"}], "energy_above_that_mixture_meV_per_atom": 39}, "notes_on_the_results": {"notes": ["Through its 8 P, Ca shares faces with 4 Ca, edges with 4 Ca, 4 Cr and 4 Co, and corners with 8 Cr and 8 Co. Through its 4 P, Cr shares edges with 4 Ca and 4 Co, and corners with 8 Ca and 4 Cr (Cr–P–Cr 116°). Through its 4 P, Co shares edges with 4 Ca and 4 Cr, and corners with 8 Ca and 4 Co (Co–P–Co 116°).", "The formation energy is relative to fcc Ca, antiferromagnetic bcc Cr, ferromagnetic fcc Co (lower in r²SCAN than its usual form) and black P (measured enthalpies usually start from red P or else from white P, which lies higher)."]}, "run_times": {"relaxation_and_ground_state": ["The learned potential PET-OMat, first guess at the structure, which DFT may not use (5 atoms): 8 s on 4 vCPUs (AMD EPYC).", "r²SCAN single point (5 atoms, 147 k-points, spin-polarised): 27 s on 4 vCPUs (AMD EPYC).", "r²SCAN relaxation (5 atoms, 512 k-points, spin-polarised, 12 steps): 33 s on 4 vCPUs (AMD EPYC).", "r²SCAN relaxation (10 atoms, 600 k-points, spin-polarised, 6 steps): 20 s on 16 vCPUs (AMD EPYC).", "r²SCAN single point, 9 runs: from 9 s (5 atoms, 576 k-points, light settings) to 28 s (10 atoms, 288 k-points, spin-polarised, light settings) on 4 vCPUs (AMD EPYC), summing to 2.8 min.", "r²SCAN single point, 6 runs (spin-polarised): from 10 s (10 atoms, 600 k-points) to 30 s (20 atoms, 144 k-points, light settings) on 16 vCPUs (AMD EPYC), summing to 1.7 min.", "r²SCAN single point with band energies (10 atoms, 600 k-points, bands at 149 k-points, spin-polarised): 19 s on 16 vCPUs (AMD EPYC).", "Together these used 53 vCPU-minutes."]}}